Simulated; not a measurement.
{"formula": "RbPbCuCl6", "space_group": "C2", "property": "magnetic ground state among collinear orders", "method": {"name": "r²SCAN+rVV10", "program": "dft", "known_error": "On insulators without a U in our tests, it told rightly whether a magnet has a net moment or is an antiferromagnet in 124 of 135, missed measured ordered moments by 0.4 μB on average, and gave an order to 9 of 22 that really have none. Its competing phases and elements may have used any of our builds. Put on one zero, their energies agreed within 0.13 meV per atom in nine of ten, but about one magnetic run in fifty ended in another state."}, "notes": ["The moments are spins alone, and a site's is that within a sphere whose radius is about 0.4 of its atom's shortest bond.", "A label such as Cl1 counts that element's sites, in the structure's order.", "The values with spin–orbit coupling rest on a further run, with no atom moved and the spins started along c. All the others leave it out.", "r²SCAN binds monovalent Cu in halides too weakly against divalent Cu and the metal, by 0.3 to 0.5 eV for each Cu atom in our tests against measurement. So it makes the real CuCl, CuBr and CuI unstable, and halides with less Cu too stable.", "Without a U, the gap in r²SCAN+rVV10 of a compound with moments on an open d shell can be several times too narrow."], "caution": "Some of these results are doubtful; see the notes after them.", "values": {"magnetic_order": "antiferromagnetic", "kind_of_order_is_decided_in_this_method": true, "net_moment_μB_per_formula_unit": 0.0, "site_moments_μB": {"Pb": [0.16, -0.16], "Cu": [0.57, -0.57], "Cl1": [0.15, -0.15], "Cl2": [0.16, -0.16]}, "with_spin_orbit": {"sizes_of_spin_moments_μB": {"Pb": 0.17, "Cu": 0.57, "Cl": {"from": 0.03, "to": 0.16}}}, "without_it_on_the_same_k_points": {"sizes_of_spin_moments_μB": {"Pb": 0.16, "Cu": 0.57, "Cl": {"from": 0.03, "to": 0.16}}}, "list_of_orders": [{"order": "the ground state's order (spins opposed in all of the Cu–Cu pairs at 6.50 Å and none at 6.95 Å)", "energy_meV_per_magnetic_atom": -32}, {"order": "spins opposed in half of the Cu–Cu pairs at 6.50 Å and all at 6.95 Å", "energy_meV_per_magnetic_atom": -28}, {"order": "spins opposed in half of the Cu–Cu pairs at 6.50 Å and none at 6.95 Å", "energy_meV_per_magnetic_atom": -27}, {"order": "spins opposed in all of the Cu–Cu pairs at 6.50 Å and all at 6.95 Å", "energy_meV_per_magnetic_atom": -26}, {"order": "parallel spins on Cu", "energy_meV_per_magnetic_atom": 0}]}, "structure": {"cell": {"a": 7.293, "b": 10.769, "c": 6.95, "beta": 98.71}, "sites": [["Rb", "2a", 0, 0, 0], ["Pb", "2b", 0, 0.3562, 0.5], ["Cu", "2b", 0, 0.7111, 0.5], ["Cl", "4c", 0.1196, 0.5645, 0.7176], ["Cl", "4c", 0.202, 0.2239, 0.7686], ["Cl", "4c", 0.1821, 0.8584, 0.67]], "relaxed_in": "r²SCAN+rVV10", "starting_structure": "a calculated one from the Alexandria database"}, "ground_state": {"method": "r²SCAN+rVV10", "program": "dft", "energy_above_hull_meV_per_atom": 108}, "notes_on_the_results": {"notes": ["By their coarse meshes of k-points, the list's energies can be several meV off.", "The crystal's relaxation moved far from the starting structure.", "Spins are opposed in all of the Cu–Cu pairs at 6.50 Å and in none at 6.95 Å. The spins form alternating (010) layers, 5.4 Å apart.", "This is the lowest state found from 11 collinear starts. The list's distances and energies, per Cu, are from rougher runs with fewer k-points, on the structure relaxed from parallel spins. With the full k-points, and relaxed only where that promised a gain, this state lies 32 meV per Cu below the state whose large Cu spins are parallel. Relaxing this order promised next to no gain, so its structure is the one to which the parallel start relaxed. The list leaves out further states, from −6.7 up. In the list, the state at 0 is a metal.", "By our own fit to the orders' energies, the couplings compete. So a non-collinear order, which this search leaves out, may be lower."]}}